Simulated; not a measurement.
{"reaction": "[Ce(H₂O)₈]³⁺ + C₃H₂O₄²⁻ ⇌ [Ce(C₃H₂O₄)(H₂O)₈]⁺", "what": "Binding of C₃H₂O₄²⁻, to give Ce(III) with 1 × malonate, at a net charge of +1", "ligand": {"name": "malonate", "as_a_neutral_molecule": "C₃H₄O₄", "SMILES_without_its_movable_protons,_and_with_its_donors_numbered": "[O-:1]C(=[O:2])CC([O-:3])=[O:4]"}, "about": "An equilibrium in water at 25 °C and infinite dilution, of the sort that decides what wet etches, cleans and polishes dissolve and keep in solution. A complex here has one central atom, and is given in its lowest form found, with whatever number of bound waters that has. Ions and ligands are crossed to fill series, so many of these species would really precipitate, polymerise or react further, or form too slowly to be seen, and none of that is considered.", "series": ["Binding of C₃H₂O₄²⁻, to give M(III) with 1 × malonate, at a net charge of +1", "Binding of L, with a charge of −2, to give Ce(III) with 1 × L, at a net charge of +1", "Binding of C₃H₂O₄²⁻, to give Ce(III) with n × malonate, at a net charge of +3 − 2n"], "method": {"solvent": "There are two models of the water, both inside a continuum. The fuller one gives each solute 12 explicit outer waters, beyond any that are bound to its centre. The other has no outer waters. The continuum has no hydrogen bonds, and hydrates small or highly charged ions too weakly, so without outer waters a reaction that neutralises charge is often too favourable by many powers of ten.", "structures": "The learned potential OrbMol-v2, with a cheap continuum and corrections from DFT, searched the number of bound waters, the donors, the protons' places, the shape and the conformation. The lowest forms were then relaxed in B3LYP-D4 by PySCF, in C-PCM water with SMD's radii, with def2-SVP on H to F, def2-TZVP on heavier atoms (less the main groups' f functions), and diffuse functions on N, chalcogens and halogens. They were ranked by their free energy in ωB97M-V, the main method, less 8 kJ/mol for each bound water, which is our estimate of its gain from outer waters. The lowest was given outer waters, as were any close second and any likely form with one or two more bound waters, which may last only among outer ones. The lowest of those was then taken, by that method and the potential's vibrations, or by DFT's own where those were in doubt. It's used in every method. The model with no outer waters uses the form from which that cluster was begun, which needn't be its own lowest. Except under its clusters, a species is described below as it is with no outer waters.", "outer_waters": "The learned potential searched about 250 arrangements of the outer waters on that form, and B3LYP-D4 relaxed the whole of the likeliest cluster in which the solute keeps its protons and ligands. Its vibrations are from one-sided differences of DFT's forces, less the potential's estimate of their anharmonic error. A solute X has the chemical potential of X(H₂O)₁₂, less that of (H₂O)₁₂ at a twelfth of the liquid's concentration. One minimum so stands for the liquid's many arrangements. Bound waters may come off as it relaxes, which leaves more than 12 outer ones, and those further ones are subtracted at water's own chemical potential. The solute's conformation isn't searched again among the waters, so it may keep an inner hydrogen bond that they would really open. A free ligand, or an ion with only water's ligands, usually has the mean of two or three independent searches. Any CCSD(T) value with outer waters is ωB97M-V's, plus what CCSD(T) changes in the reaction without them, in which each proton is for this counted as H₃O⁺ less H₂O. There is none if a species has another form among the waters.", "free_energies": "All methods share the terms for nuclear motion: a rigid rotor with B3LYP-D4's unscaled harmonic vibrations, from differences of its forces, with Grimme's free-rotor entropy for modes under about 100 cm⁻¹. Small imaginary wavenumbers, which waters' nearly free turns often give, count as real. The terms include the spin's multiplicity and the symmetry number, which for a complex and its clusters is that of its donors on the nearest ideal polyhedron, halved if it's chiral and its ligand isn't. A linear complex has the whole molecule's, if that is larger. Other forms, conformers and orbital degeneracy aren't counted. Solutes are at 1 mol/L, and water is the pure liquid.", "stand_ins": "So it searched again, with a closed-shell element standing in for the centre, for the forms and outer waters of [Ce(H₂O)₈]³⁺, and for the forms and outer waters of [Ce(C₃H₂O₄)(H₂O)₈]⁺. DFT relaxed both results with the real element, and the second was taken if it was clearly lower or a new form.", "energies": "Final energies are single points by PySCF, in the def2-TZVPD basis with density fitting, in SMD's continuum of water at 25 °C, with SMD18's radii for Br and I and at least 2 Å for each metal. Elements past Kr have def2's scalar-relativistic core potentials, and there is no other relativity, no spin–orbit coupling and no counterpoise correction. The second continuum is C-PCM, with 1.2 times the van der Waals radii (1.32 Å for H, and at least 2.4 Å for metals) and no surface tensions. The values in a vacuum are on the same structures. There most ions with two or more negative charges don't bind their last electrons, which only the basis holds in. Ce has def2-TZVP, with no diffuse functions. Open shells are unrestricted. Several fillings of the centre's open shell were tried where its levels lie close. ", "water": "With outer waters, a water molecule's chemical potential is the step from (H₂O)₁₂ to (H₂O)₁₃, by the means of about 16 searches of each. Without them, it's that of one molecule in the continuum, at 55.34 mol/L.", "properties": "Charges, spins and Wiberg's bond orders are of ωB97M-V's orbitals in SMD, in intrinsic atomic orbitals that are built on the free atoms' Hartree–Fock orbitals. The frontier levels are that calculation's too, where the lowest empty one is often a diffuse state, and the dipole is about the centre of mass.", "tests": "Of 464 species that were searched again with twice the starts, 13 came out over 14 kJ/mol lower with outer waters, which is 2.5 powers of ten in a constant, and 13 as much higher. The largest fall was 25 kJ/mol. Of 925 searches of outer waters on ions that had several, 1 ended over 25 kJ/mol above their middle one, or the lower of two. Such a stray is left out, but wouldn't be noticed in a complex with a ligand, which nearly always has only one. In 189 reactions with no outer waters, ωB97M-V/def2-QZVPPD was 2.9 kJ/mol from the main method on average (4.2% of their free energies' mean size). In 189 reactions with no outer waters, ωB97M-V by Psi4 was 0.9 kJ/mol from the main method on average (1.3% of their free energies' mean size).", "runs": "The runs below include those on rival forms, whose warnings needn't apply to the forms that are used."}, "results": [{"model": "with 12 outer waters", "equation": "[Ce(H₂O)₈]³⁺ + C₃H₂O₄²⁻ ⇌ [Ce(C₃H₂O₄)(H₂O)₈]⁺", "known_error": "Against 553 binding constants that were measured, or follow from measured constants, ωB97M-V's values with 12 outer waters were 2.5 powers of ten off on average (50% of their mean size), with a mean error of +1.8. The other methods' average misses were: PBE0-D3(BJ) 3.3, r²SCAN-D4 2.9, CCSD(T) 2.5 (on 131). Between like-charged cases that differ only in the ion or the ligand, the 2741 changes were off by 67% of their measured mean size, and 92% of the 1754 of a power of ten or more had the right sign. Within one oxidation state, the 2708 changes were off by 67% of their measured mean size, and 92% of the 1736 of a power of ten or more had the right sign. The check of ωB97M-V, whose marks were 2 powers of ten, 50% and 85%, was missed. For the 172 with a ligand that we class, like this one, as binding by two donors, the mean error was +2.3, with a standard deviation of 1.8. For the 22 with this case's charges, the mean error was +1.6, with a standard deviation of 1.7. For the 12 with this ion, the mean error was +1.8, with a standard deviation of 2.0. For the 6 with this ligand, the mean error was +1.2, with a standard deviation of 2.1.", "scatter": "Independent searches of one solute's outer waters scatter by about 6 kJ/mol, which here is a standard deviation of about 1.4 in the value.", "log₁₀ K of binding": {"ωB97M-V": 4.1, "PBE0-D3(BJ)": 3.1, "r²SCAN-D4": 4.7}, "agreement": "The 3 methods agree in sign, and span 1.6, or 39% of ωB97M-V's value. They share the structures and the model of the water, whose errors aren't in that spread."}, {"model": "with no outer waters", "equation": "[Ce(H₂O)₈]³⁺ + C₃H₂O₄²⁻ ⇌ [Ce(C₃H₂O₄)(H₂O)₈]⁺", "known_error": "Against 553 binding constants that were measured, or follow from measured constants, ωB97M-V's values with no outer waters were 9.3 powers of ten off on average (185% of their mean size), with a mean error of +9.3. The other methods' average misses were: PBE0-D3(BJ) 10.0, r²SCAN-D4 10.1, LC-ωPBE-D3(BJ) 10.4, CCSD(T) 9.1 (on 188). Between like-charged cases that differ only in the ion or the ligand, the 2741 changes were off by 121% of their measured mean size, and 93% of the 1754 of a power of ten or more had the right sign. Within one oxidation state, the 2708 changes were off by 120% of their measured mean size, and 93% of the 1736 of a power of ten or more had the right sign. The check of ωB97M-V, whose marks were 2 powers of ten, 50% and 85%, was missed. For the 172 with a ligand that we class, like this one, as binding by two donors, the mean error was +9.8, with a standard deviation of 4.6. For the 22 with this case's charges, the mean error was +14.4, with a standard deviation of 6.3. For the 12 with this ion, the mean error was +8.8, with a standard deviation of 4.4. For the 6 with this ligand, the mean error was +11.8, with a standard deviation of 3.9.", "log₁₀ K of binding": {"ωB97M-V": 11.1, "PBE0-D3(BJ)": 11.0, "r²SCAN-D4": 12.9, "LC-ωPBE-D3(BJ)": 9.5}, "agreement": "The 4 methods agree in sign, and span 3.4, or 31% of ωB97M-V's value. They share the structures and the model of the water, whose errors aren't in that spread.", "in_another_continuum": {"ωB97M-V in C-PCM": 24.4}}], "free_energy's_parts_kJ_per_mol": {"ωB97M-V energy in a vacuum": -2310.4, "ωB97M-V SMD solvation": 2173.9, "B3LYP-D4 nuclear motion, with spin and symmetry": 73.3, "total with no outer waters": -63.3, "ωB97M-V change to the model with outer waters": 39.7, "total with 12 outer waters": -23.6}, "species": [{"species": "[Ce(H₂O)₈]³⁺", "spin": "doublet", "spins_tried": ["doublet"], "ωB97M-V_⟨S²⟩": 0.75, "coordination_number": 8, "shape": "square antiprismatic", "bonds_to_the_centre": [{"donor": "H₂O", "B3LYP-D4_lengths_Å": [2.553, 2.557, 2.558, 2.562, 2.57, 2.571, 2.587, 2.587], "ωB97M-V_bond_orders": [0.32, 0.32, 0.32, 0.32, 0.31, 0.31, 0.3, 0.3]}], "ωB97M-V_charges_e": {"Ce": 1.59, "H₂O, on average": 0.18}, "ωB97M-V_spin_on_the_centre": 1.0, "most_positive_proton": {"on": "O", "ωB97M-V_charge_e": 0.432, "B3LYP-D4_bond_length_Å": 0.971}, "ωB97M-V_levels_eV": {"highest filled": -9.406, "lowest empty": 0.148}, "ωB97M-V_dipole_D": 0.64, "ωB97M-V_SMD_solvation_energy_kJ_per_mol": -1853.2, "B3LYP-D4_zero_point_energy_kJ_per_mol": 493.0, "symmetry_number": 8, "searched": {"relaxations by the learned potential": 528, "constitutions ranked by DFT": 22, "forms that DFT began to relax": 13}, "other_forms": [{"form": "[Ce(H₂O)₉]³⁺", "spin": "doublet", "shape": "tricapped trigonal prismatic", "donors": {"H₂O": 9}, "free_energy_above_it_with_no_outer_waters_kJ_per_mol": {"ωB97M-V": -2.5, "PBE0-D3(BJ)": 3.0, "r²SCAN-D4": -5.6, "LC-ωPBE-D3(BJ)": 4.5}}, {"form": "[Ce(H₂O)₇]³⁺", "spin": "doublet", "shape": "capped octahedral", "donors": {"H₂O": 7}, "free_energy_above_it_with_no_outer_waters_kJ_per_mol": {"ωB97M-V": 10.2, "PBE0-D3(BJ)": 6.1, "r²SCAN-D4": 14.4, "LC-ωPBE-D3(BJ)": 4.2}}], "forms_compared_with_outer_waters": {"about": "Each is from its own search, and as DFT left it. ", "forms": [{"form": "[Ce(H₂O)₈]³⁺", "spin": "doublet", "shape": "square antiprismatic", "donors": {"H₂O": 8}}, {"form": "[Ce(H₂O)₉]³⁺", "spin": "doublet", "shape": "capped square antiprismatic", "donors": {"H₂O": 9}}]}, "its_clusters_with_outer_waters": [{"hydrogen_bonds_given_to_the_outer_waters": 15, "hydrogen_bonds_taken_from_them": 6, "ωB97M-V_charge_on_them_e": 0.63, "B3LYP-D4_bonds_to_the_centre_Å": {"H₂O": [2.527, 2.54, 2.597, 2.598, 2.6, 2.601, 2.615, 2.618]}, "ωB97M-V_chemical_potential_less_that_with_no_outer_waters_kJ_per_mol": -4.1}, {"hydrogen_bonds_given_to_the_outer_waters": 15, "hydrogen_bonds_taken_from_them": 2, "ωB97M-V_charge_on_them_e": 0.85, "B3LYP-D4_bonds_to_the_centre_Å": {"H₂O": [2.527, 2.531, 2.538, 2.554, 2.568, 2.568, 2.625, 2.665]}, "ωB97M-V_chemical_potential_less_that_with_no_outer_waters_kJ_per_mol": -20.2}]}, {"species": "C₃H₂O₄²⁻", "spin": "singlet", "ωB97M-V_most_negative_donor's_charge_e": -0.79, "ωB97M-V_levels_eV": {"highest filled": -9.178, "lowest empty": 1.145}, "ωB97M-V_dipole_D": 4.65, "ωB97M-V_SMD_solvation_energy_kJ_per_mol": -908.0, "B3LYP-D4_zero_point_energy_kJ_per_mol": 134.9, "symmetry_number": 1, "searched": {"relaxations by the learned potential": 176, "constitutions ranked by DFT": 1, "forms that DFT began to relax": 2}, "its_clusters_with_outer_waters": [{"hydrogen_bonds_given_to_the_outer_waters": 0, "hydrogen_bonds_taken_from_them": 9, "ωB97M-V_charge_on_them_e": -0.65, "ωB97M-V_chemical_potential_less_that_with_no_outer_waters_kJ_per_mol": -29.5}, {"hydrogen_bonds_given_to_the_outer_waters": 0, "hydrogen_bonds_taken_from_them": 9, "ωB97M-V_charge_on_them_e": -0.65, "ωB97M-V_chemical_potential_less_that_with_no_outer_waters_kJ_per_mol": -34.2}, {"hydrogen_bonds_given_to_the_outer_waters": 0, "hydrogen_bonds_taken_from_them": 9, "ωB97M-V_charge_on_them_e": -0.63, "ωB97M-V_chemical_potential_less_that_with_no_outer_waters_kJ_per_mol": -34.3}]}, {"species": "[Ce(C₃H₂O₄)(H₂O)₈]⁺", "spin": "doublet", "spins_tried": ["doublet"], "ωB97M-V_⟨S²⟩": 0.75, "coordination_number": 9, "shape": "tricapped trigonal prismatic", "bonds_to_the_centre": [{"donor": "carboxyl O of C₃H₂O₄", "B3LYP-D4_lengths_Å": [2.474], "ωB97M-V_bond_orders": [0.41]}, {"donor": "H₂O", "B3LYP-D4_lengths_Å": [2.585, 2.605, 2.606, 2.607, 2.61, 2.624, 2.631, 2.659], "ωB97M-V_bond_orders": [0.31, 0.29, 0.3, 0.29, 0.29, 0.28, 0.27, 0.26]}], "ωB97M-V_charges_e": {"Ce": 1.46, "C₃H₂O₄": -1.48, "H₂O, on average": 0.13}, "ωB97M-V_spin_on_the_centre": 1.01, "most_positive_proton": {"on": "O", "ωB97M-V_charge_e": 0.427, "B3LYP-D4_bond_length_Å": 0.97}, "ωB97M-V_levels_eV": {"highest filled": -8.966, "lowest empty": 0.309}, "ωB97M-V_dipole_D": 32.81, "ωB97M-V_SMD_solvation_energy_kJ_per_mol": -587.3, "B3LYP-D4_zero_point_energy_kJ_per_mol": 646.0, "symmetry_number": 1, "searched": {"relaxations by the learned potential": 1160, "constitutions ranked by DFT": 161, "forms that DFT began to relax": 33}, "other_forms": [{"form": "[Ce(C₃H₂O₄)(H₂O)₇]⁺", "spin": "doublet", "shape": "square antiprismatic", "donors": {"carboxyl O of C₃H₂O₄": 1, "H₂O": 7}, "free_energy_above_it_with_no_outer_waters_kJ_per_mol": {"ωB97M-V": 5.9, "PBE0-D3(BJ)": -0.1, "r²SCAN-D4": 6.5, "LC-ωPBE-D3(BJ)": -2.1}}, {"form": "[Ce(C₃H₂O₄)(H₂O)₅]⁺", "spin": "doublet", "shape": "capped trigonal prismatic", "donors": {"carboxyl O of C₃H₂O₄": 2, "H₂O": 5}, "free_energy_above_it_with_no_outer_waters_kJ_per_mol": {"ωB97M-V": -7.0, "PBE0-D3(BJ)": -13.2, "r²SCAN-D4": -1.3, "LC-ωPBE-D3(BJ)": -21.0}}], "B3LYP-D4_harmonic_wavenumbers_cm⁻¹": "6 26 39 56 58 69 74 80 86 88 91 99 104 107 119 122 131 134 142 144 149 163 166 171 179 188 203 207 220 222 229 235 242 251 267 280 283 299 315 348 362 378 383 391 398 402 416 442 453 471 485 528 563 589 621 695 725 803 871 927 939 968 1004 1182 1276 1353 1405 1456 1549 1556 1557 1562 1566 1569 1578 1595 1613 1642 3068 3128 3163 3225 3392 3739 3742 3756 3758 3759 3809 3811 3812 3827 3828 3837 3839 3839", "B3LYP-D4_atoms_Å": "Ce 0.000 0.000 0.000; O -0.759 0.657 -2.261; C -1.812 1.285 -2.616; O -2.177 2.373 -2.102; C -2.662 0.641 -3.695; C -3.407 -0.634 -3.251; O -3.320 -1.018 -2.038; O -4.072 -1.228 -4.127; H -2.015 0.354 -4.539; H -3.411 1.351 -4.074; O 1.600 -0.746 -1.951; O 0.286 0.887 2.438; O -1.046 -2.169 -1.041; O -2.569 0.137 0.252; O -0.768 -1.814 1.786; O 1.959 -1.478 0.879; O -0.751 2.490 0.167; O 2.115 1.518 -0.104; H 1.063 -0.598 -2.747; H 1.825 -1.690 -1.962; H 1.003 0.503 2.968; H 0.405 1.847 2.503; H -1.865 -1.859 -1.501; H -0.482 -2.539 -1.738; H -2.892 1.047 0.331; H -2.936 -0.203 -0.610; H -1.475 -1.491 2.366; H -1.190 -2.488 1.227; H 1.802 -1.807 1.778; H 2.837 -1.065 0.904; H 0.003 3.095 0.092; H -1.270 2.599 -0.680; H 2.513 1.753 0.749; H 2.830 1.111 -0.620", "forms_compared_with_outer_waters": {"about": "Each is from its own search, and as DFT left it. Their free energies are by ωB97M-V and the learned potential's vibrations, and are unsure by about 10 kJ/mol. ", "forms": [{"form": "[Ce(C₃H₂O₄)(H₂O)₈]⁺", "spin": "doublet", "shape": "capped square antiprismatic", "donors": {"carboxyl O of C₃H₂O₄": 1, "H₂O": 8}, "free_energy_kJ_per_mol": 0}, {"form": "[Ce(C₃H₂O₄)(H₂O)₅]⁺", "spin": "doublet", "shape": "capped trigonal prismatic", "donors": {"carboxyl O of C₃H₂O₄": 2, "H₂O": 5}, "free_energy_kJ_per_mol": 7}]}, "its_clusters_with_outer_waters": [{"hydrogen_bonds_given_to_the_outer_waters": 10, "hydrogen_bonds_taken_from_them": 9, "ωB97M-V_charge_on_them_e": 0.1, "B3LYP-D4_bonds_to_the_centre_Å": {"carboxyl O of C₃H₂O₄": [2.431], "H₂O": [2.593, 2.614, 2.626, 2.636, 2.653, 2.663, 2.67, 2.719]}, "ωB97M-V_chemical_potential_less_that_with_no_outer_waters_kJ_per_mol": -5.1}], "the_first_cluster's_B3LYP-D4_atoms_Å": "Ce 0.000 0.000 0.000; O -0.968 0.786 -2.087; C -1.919 1.546 -2.453; O -1.935 2.785 -2.267; C -3.113 0.895 -3.154; C -3.010 -0.622 -3.149; O -3.309 -1.224 -2.066; O -2.600 -1.206 -4.186; H -3.156 1.281 -4.183; H -4.025 1.217 -2.629; O 1.513 -0.481 -2.147; O 0.037 0.937 2.493; O -0.858 -2.220 -1.028; O -2.599 -0.190 0.325; O -0.373 -1.927 1.882; O 1.976 -1.719 0.292; O -0.886 2.490 0.224; O 2.148 1.436 0.396; H 1.000 -0.622 -2.987; H 1.909 -1.346 -1.956; H 0.631 0.374 3.039; H 0.416 1.839 2.510; H -1.725 -2.031 -1.443; H -0.360 -2.734 -1.704; H -3.011 0.670 0.586; H -2.999 -0.468 -0.539; H -1.287 -1.885 2.260; H -0.354 -2.751 1.371; H 1.955 -2.250 1.101; H 2.923 -1.443 0.187; H -0.263 3.104 0.667; H -1.108 2.846 -0.669; H 2.682 1.051 1.135; H 2.755 1.455 -0.380; O 1.092 3.490 1.805; H 1.712 2.964 1.249; H 1.550 4.307 2.051; O 3.604 0.325 2.437; H 3.987 0.934 3.086; H 2.943 -0.217 2.929; O 3.731 1.043 -1.800; H 4.044 1.651 -2.486; H 2.964 0.550 -2.179; O 4.572 -0.876 0.103; H 4.472 -0.180 -0.579; H 4.455 -0.409 0.957; O -3.377 2.212 1.383; H -2.499 2.488 1.032; H -3.169 1.869 2.283; O -4.027 -3.863 -1.851; H -3.630 -4.171 -1.023; H -3.784 -2.906 -1.908; O -2.469 0.988 3.745; H -1.557 1.001 3.376; H -2.777 0.081 3.538; O 0.246 -1.217 -4.429; H 0.352 -2.148 -4.132; H -0.724 -1.082 -4.402; O -2.319 -3.931 -4.089; H -2.433 -2.949 -4.169; H -2.900 -4.148 -3.327; O 0.182 -3.680 -3.134; H -0.714 -3.929 -3.493; H 0.716 -4.488 -3.131; O 1.549 -1.082 3.622; H 1.454 -1.371 4.541; H 0.894 -1.597 3.093; O -2.956 -1.554 2.619; H -3.023 -1.151 1.716; H -3.607 -2.270 2.654"}], "run_times": ["a search by a learned potential (OrbMol-v2, with a cheap continuum), with single points by B3LYP-D4 in C-PCM water in PySCF, 3 runs (3 to 31 atoms): 18 to 640 s each on 8 vCPUs (AMD EPYC).", "relaxation of the likeliest forms by B3LYP-D4 in C-PCM water, in PySCF, 8 runs (28 to 34 atoms): 551 to 5,010 s each on 16 vCPUs (AMD EPYC, Intel Xeon).", "a search by a learned potential (OrbMol-v2, with a cheap continuum), with single points and forces by B3LYP-D4 in C-PCM water in PySCF (31 atoms): 680 s on 8 vCPUs (AMD EPYC).", "a search by a learned potential (OrbMol-v2, with a cheap continuum and a closed-shell stand-in for the centre), with single points by B3LYP-D4 in C-PCM water in PySCF (28 atoms): 506 s on 8 vCPUs (AMD EPYC).", "a search by a learned potential (OrbMol-v2, with a cheap continuum and a closed-shell stand-in for the centre), with single points and forces by B3LYP-D4 in C-PCM water in PySCF (28 atoms): 740 s on 8 vCPUs (AMD EPYC).", "relaxation of the likeliest forms by B3LYP-D4 in C-PCM water, in PySCF (19 atoms): 372 s on 8 vCPUs (AMD EPYC).", "relaxation of the likeliest forms by B3LYP-D4 in C-PCM water, in PySCF, 2 runs (3 to 9 atoms): 17 to 71 s each on 4 vCPUs (AMD EPYC).", "vibrations by B3LYP-D4 in C-PCM water, in PySCF, 2 runs (3 to 9 atoms): 5 to 139 s each on 4 vCPUs (AMD EPYC).", "def2-TZVPD single points in PySCF, in four functionals in SMD water, and in ωB97M-V also in C-PCM and a vacuum, 6 runs (3 to 25 atoms): 11 to 1,155 s each on 4 vCPUs (AMD EPYC, Intel Xeon).", "def2-TZVPD single points in PySCF, in four functionals in SMD water, and in ωB97M-V also in C-PCM and a vacuum, 15 runs (22 to 34 atoms): 748 to 2,240 s each on 8 vCPUs (AMD EPYC, Intel Xeon).", "vibrations by B3LYP-D4 in C-PCM water, in PySCF, 7 runs (25 to 34 atoms): 768 to 1,573 s each on 32 vCPUs (AMD EPYC, Intel Xeon).", "vibrations by B3LYP-D4 in C-PCM water, in PySCF, 2 runs (22 to 25 atoms): 736 to 1,107 s each on 16 vCPUs (AMD EPYC).", "a search of outer waters by a learned potential (OrbMol-v2, with a cheap continuum), 9 runs (45 to 70 atoms): 767 to 1,812 s each on 32 vCPUs (AMD EPYC, Intel Xeon).", "relaxation with outer waters by B3LYP-D4 in C-PCM water, in PySCF, 12 runs (61 to 70 atoms): 1,302 to 3,495 s each on 32 vCPUs (AMD EPYC, Intel Xeon).", "a search of outer waters by a learned potential (OrbMol-v2, with a cheap continuum), with a closed-shell stand-in for the centre, 6 runs (61 to 70 atoms): 1,398 to 2,475 s each on 32 vCPUs (AMD EPYC, Intel Xeon).", "def2-TZVPD single points in PySCF, in three functionals in SMD water, 5 runs (61 to 64 atoms): 1,321 to 1,954 s each on 32 vCPUs (AMD EPYC, Intel Xeon).", "vibrations with outer waters by B3LYP-D4 in C-PCM water, in PySCF, 22 runs (45 to 70 atoms): 1,426 to 5,036 s each on 32 vCPUs (AMD EPYC, Intel Xeon).", "relaxation with outer waters by B3LYP-D4 in C-PCM water, in PySCF, 3 runs (45 atoms): 764 to 1,092 s each on 16 vCPUs (AMD EPYC, Intel Xeon).", "def2-TZVPD single points in PySCF, in three functionals in SMD water, 3 runs (45 atoms): 601 to 664 s each on 16 vCPUs (AMD EPYC).", "a search by a learned potential (OrbMol-v2, with a cheap continuum), with single points by B3LYP-D4 in C-PCM water in PySCF (28 atoms): 566 s on 16 vCPUs (Intel Xeon).", "a search by a learned potential (OrbMol-v2, with a cheap continuum), with single points and forces by B3LYP-D4 in C-PCM water in PySCF, 2 runs (34 atoms): 2,516 to 3,756 s each on 16 vCPUs (AMD EPYC).", "a search by a learned potential (OrbMol-v2, with a cheap continuum and a closed-shell stand-in for the centre), with single points by B3LYP-D4 in C-PCM water in PySCF (34 atoms): 2,312 s on 16 vCPUs (AMD EPYC).", "a search by a learned potential (OrbMol-v2, with a cheap continuum and a closed-shell stand-in for the centre), with single points and forces by B3LYP-D4 in C-PCM water in PySCF, 2 runs (34 to 37 atoms): 3,678 to 3,716 s each on 16 vCPUs (AMD EPYC, Intel Xeon).", "def2-TZVPD single points in PySCF, in three functionals in SMD water (70 atoms): 1,896 s on 60 vCPUs (Intel Xeon)."]}